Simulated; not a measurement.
{"formula": "NaSrP", "space_group": "P-62m", "property": "electronic permittivity and Born charges", "method": {"name": "HSE06 perturbation theory, with the ions held, on the structure from r²SCAN+rVV10", "program": "dft", "known_error": "In our tests of HSE06 on 19 crystals without moments, the electronic permittivity was typically 2% from the measured one, and at worst 35% too low."}, "notes": ["The indices and the reflectance, at normal incidence, hold well below the gap and above the vibrations, and the polarisability is by Clausius and Mossotti's relation. A single permittivity is a mean over directions, and the single index and the reflectance follow from the mean electronic permittivity. The principal indices are listed lowest first, and the birefringence is their spread.", "Tensors have x along a and y in the plane of a and b, and a Born tensor is that of the atom at its site's listed position, with a row for each direction of the field. An element's sites are numbered in the structure's order.", "The structure's stability wasn't tested in HSE06.", "The remaining notes are on the crystal's structure and ground state.", "The gap in r²SCAN+rVV10 is typically 20 to 30% too narrow, by our tests."], "structure": {"cell": {"a": 7.631, "c": 4.47}, "sites": [["Na", "3f", 0.2417, 0, 0], ["Sr", "3g", 0.5848, 0, 0.5], ["P", "1b", 0, 0, 0.5], ["P", "2c", "1/3", "2/3", 0]], "relaxed_in": "r²SCAN+rVV10", "starting_structure": "a calculated one from the Materials Project"}, "values": {"electronic_permittivity": 6.63, "refractive_index": 2.57, "principal_refractive_indices": [2.564, 2.58, 2.58], "birefringence": 0.017, "reflectance_below_the_gap": 0.194, "electronic_polarisability_Å3_per_formula_unit": 11.7, "electronic_permittivity_tensor": [[6.66, 0, 0], [0, 6.66, 0], [0, 0, 6.57]], "born_charges_e": [{"site": "Na", "mean": 0.93, "tensor": [[1.04, 0, 0], [0, 0.93, 0], [0, 0, 0.84]]}, {"site": "Sr", "mean": 2.21, "tensor": [[2.03, 0, 0], [0, 2.24, 0], [0, 0, 2.38]]}, {"site": "P1", "mean": -3.01, "tensor": [[-3.29, 0, 0], [0, -3.29, 0], [0, 0, -2.43]]}, {"site": "P2", "mean": -3.22, "tensor": [[-3.03, 0.12, 0], [-0.12, -3.03, 0], [0, 0, -3.6]]}]}, "ground_state": {"method": "r²SCAN+rVV10", "program": "dft", "energy_above_hull_meV_per_atom": 0, "magnetic_order": "none"}, "run_times": {"this_property": ["HSE06 single point (9 atoms, 36 k-points): 12 s on 16 vCPUs (AMD EPYC).", "HSE06 DFPT permittivity and Born charges with their ground state (9 atoms, 36 k-points, 640-point k-mesh for the field's response in a reduced basis, 12-point k-mesh for the exact exchange in that response): 14 min on 16 vCPUs (AMD EPYC).", "Together these used 3.8 vCPU-hours."]}}